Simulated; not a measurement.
{"material": "amorphous AlLuO₃ on InAs", "family": "amorphous insulators on silicon, germanium and other cubic channels", "design": {"channel": "InAs", "host": "Al", "guest": "Lu", "share": 0.5, "nitrogen": 0}, "what": "one periodic stack of amorphous AlLuO₃ and InAs(001), with two interfaces", "formula": "Al33In48Lu33As40O111", "method": "A stack is periodic, with two abrupt interfaces on InAs(001), and has no native oxide, interlayer, hydrogen or fixed charge. Both of the channel's faces end in In. The insulator has just enough extra anions to take the electrons of the faces' cut bonds. The insulator was melted and quenched between the faces by the learned potential PET-MAD, with every mass set to 25 u, under restraints that keep the channel whole, its back bonds free of anions, the anions apart and the film unpolarised. Then r²SCAN relaxed it for up to about eight steps at one k-point, with the channel's inner planes held, and lined up the two sides by the potentials at their atoms. The insulator's edges are medians over 6 cells of the glass alone, which PET-MAD quenched and r²SCAN relaxed. They are from PBE0 with 1/ε∞ of exact exchange, in one snapshot of PET-MAD's zero-point and 300 K vibrations. The channel's edges are HSE06's at r²SCAN's lattice, with the valence edge raised as spin–orbit coupling raises r²SCAN's. The code is our DFT code, but for the channel's lattice and spin–orbit shift and the glass's ε∞, which are VASP's.", "check_against_measurements": {"summary": "This method failed its check, against internal photoemission from one group on 12 channels and photoemission from seven groups on silicon. Between channels, a change in the insulator's conduction edge over the channel's valence edge was 0.68 eV off (root mean square), where 0.5 was allowed and predicting no change gives 0.70. A change of insulator was 0.69 eV off for electrons, against 0.64, and 0.87 for holes, against 0.92. Without silica, both were about twice as far off as predicting no change. Against internal photoemission, the conduction edges of insulators other than silica lay 0.5 eV too low on silicon, on average, and 0.5 eV too high on germanium. Barriers for holes were 0.7 eV too high on average, and Al₂O₃'s and HfO₂'s on silicon 0.9 to 2.3 eV too high. Nine of the alloy channels weren't compared, SiGe among them. The channel's gap, which the barrier for electrons subtracts, is unchecked, as are the density, the permittivity and the bonds.", "properties": {}}, "caveats": ["The potential feels no long-range field, and it sets where the ions near the interface end up, and so the interface's dipole. Melting eight pairs again in r²SCAN moved their mean barriers by up to 0.7 eV, and the standard errors leave that out.", "A stack has a gap if r²SCAN gives it over 0.3 eV at its one k-point. The others are averaged in, and the mean is unsound if they are the majority.", "By our own rule, a cell is partly crystallised if its cations' strongest Bragg peak is over half a perfect crystal's. Glassy ones have 0.15 to 0.4 of it, and some lie between.", "The hybrid's gaps of these glasses can miss those of real films by about 2 eV either way. Silica's is 9.9 eV against a measured 8.9 (Afanas'ev and Stesmans, 2000)."], "against_photoemission": "This very pair wasn't compared. In the check's Al₂O₃ on InAs, the insulator's conduction edge over the channel's valence edge is 0.26 eV above one group's measured value, and the barrier for holes is 0.80 eV above what follows from that group's gap of the insulator. This design may miss by another amount.", "this_stack": {"electron_barrier_ev": 3.464, "hole_barrier_ev": 2.696, "r2scan_gap_at_one_k_point_ev": 1.164}, "mean_of_all_stacks": {"electron_barrier_ev": 3.358, "hole_barrier_ev": 2.803, "percent_with_a_gap": 100.0}, "partly_crystallised": false, "strongest_bragg_peak_of_the_cations": 0.194, "mean_atom_of_the_channel_faces": {"bonds_to_insulator_anions": 2.25, "bonds_to_insulator_cations": 0.25, "bonds_along_the_face": 0.0, "share_with_under_four_bonds": 0.062}, "largest_force_left_ev_angstrom": 0.085, "quench_ps": 14.4, "structure_from_learned_potential": {"lattice_angstrom": [[12.219, 0.0, 0.0], [0.0, 12.219, 0.0], [0.0, 0.0, 32.583]], "sites_fractional": [["In", 0.0397, 0.0043, 0.4734], ["In", 0.2555, 0.2381, 0.4817], ["In", 0.9969, 0.4613, 0.4516], ["In", 0.2477, 0.7873, 0.483], ["In", 0.4807, 0.0221, 0.4671], ["In", 0.7226, 0.2193, 0.46], ["In", 0.5319, 0.5369, 0.4712], ["In", 0.7231, 0.7714, 0.4613], ["As", 0.1464, 0.3512, 0.4192], ["As", 0.3649, 0.142, 0.4179], ["As", 0.1294, 0.87, 0.4211], ["As", 0.3706, 0.6388, 0.4322], ["As", 0.6183, 0.3796, 0.4234], ["As", 0.8835, 0.1161, 0.4225], ["As", 0.6025, 0.8888, 0.4158], ["As", 0.874, 0.6299, 0.4229], ["In", 0.9963, 0.2439, 0.3738], ["In", 0.2506, 0.0015, 0.3743], ["In", 0.0002, 0.7509, 0.3743], ["In", 0.2579, 0.5048, 0.3776], ["In", 0.4998, 0.2543, 0.3733], ["In", 0.7526, 0.0013, 0.3746], ["In", 0.492, 0.7441, 0.3747], ["In", 0.7497, 0.5, 0.3751], ["As", 0.125, 0.125, 0.3281], ["As", 0.375, 0.375, 0.3281], ["As", 0.125, 0.625, 0.3281], ["As", 0.375, 0.875, 0.3281], ["As", 0.625, 0.125, 0.3281], ["As", 0.875, 0.375, 0.3281], ["As", 0.625, 0.625, 0.3281], ["As", 0.875, 0.875, 0.3281], ["In", 0.0, 0.0, 0.2813], ["In", 0.25, 0.25, 0.2813], ["In", 0.0, 0.5, 0.2813], ["In", 0.25, 0.75, 0.2813], ["In", 0.5, 0.0, 0.2813], ["In", 0.75, 0.25, 0.2813], ["In", 0.5, 0.5, 0.2813], ["In", 0.75, 0.75, 0.2813], ["As", 0.125, 0.375, 0.2344], ["As", 0.375, 0.125, 0.2344], ["As", 0.125, 0.875, 0.2344], ["As", 0.375, 0.625, 0.2344], ["As", 0.625, 0.375, 0.2344], ["As", 0.875, 0.125, 0.2344], ["As", 0.625, 0.875, 0.2344], ["As", 0.875, 0.625, 0.2344], ["In", 0.0, 0.25, 0.1875], ["In", 0.25, 0.0, 0.1875], ["In", 0.0, 0.75, 0.1875], ["In", 0.25, 0.5, 0.1875], ["In", 0.5, 0.25, 0.1875], ["In", 0.75, 0.0, 0.1875], ["In", 0.5, 0.75, 0.1875], ["In", 0.75, 0.5, 0.1875], ["As", 0.125, 0.125, 0.1406], ["As", 0.375, 0.375, 0.1406], ["As", 0.125, 0.625, 0.1406], ["As", 0.375, 0.875, 0.1406], ["As", 0.625, 0.125, 0.1406], ["As", 0.875, 0.375, 0.1406], ["As", 0.625, 0.625, 0.1406], ["As", 0.875, 0.875, 0.1406], ["In", 0.9928, 0.0073, 0.0942], ["In", 0.2513, 0.2487, 0.0951], ["In", 1.0, 0.5013, 0.0961], ["In", 0.2624, 0.7373, 0.0922], ["In", 0.4989, 0.0037, 0.0959], ["In", 0.7481, 0.2493, 0.0949], ["In", 0.4985, 0.5015, 0.0896], ["In", 0.7488, 0.7512, 0.095], ["As", 0.1116, 0.3615, 0.0514], ["As", 0.3891, 0.1392, 0.0461], ["As", 0.1338, 0.8809, 0.0516], ["As", 0.3751, 0.6193, 0.0349], ["As", 0.6293, 0.3701, 0.0455], ["As", 0.8537, 0.1132, 0.0468], ["As", 0.625, 0.8833, 0.0497], ["As", 0.8822, 0.632, 0.0508], ["In", 0.9579, 0.2629, 0.0073], ["In", 0.2861, 0.9815, 0.0127], ["In", 0.0176, 0.7534, 0.0065], ["In", 0.2132, 0.4796, 0.9979], ["In", 0.5228, 0.2418, 0.9921], ["In", 0.7311, 0.9959, 0.9909], ["In", 0.4999, 0.7852, 0.9953], ["In", 0.7707, 0.4929, 0.0065], ["O", 0.1283, 0.7936, 0.7663], ["O", 0.4045, 0.8789, 0.702], ["O", 0.2455, 0.6394, 0.7957], ["O", 0.6287, 0.0892, 0.487], ["Lu", 0.6119, 0.1492, 0.7738], ["O", 0.0542, 0.9844, 0.604], ["Lu", 0.8892, 0.8192, 0.6434], ["Al", 0.8601, 0.3216, 0.5319], ["O", 0.897, 0.4613, 0.8445], ["O", 0.7214, 0.0577, 0.8119], ["Al", 0.2694, 0.7681, 0.7729], ["Al", 0.7824, 0.4683, 0.8136], ["O", 0.1658, 0.3653, 0.9485], ["Lu", 0.6384, 0.4002, 0.7335], ["Lu", 0.6374, 0.6664, 0.65], ["Lu", 0.0513, 0.6294, 0.5604], ["O", 0.6953, 0.61, 0.9701], ["O", 0.3833, 0.2383, 0.8378], ["Lu", 0.3997, 0.6502, 0.8792], ["O", 0.9978, 0.1735, 0.9548], ["O", 0.0142, 0.0152, 0.7733], ["Al", 0.6785, 0.1063, 0.912], ["Al", 0.1028, 0.2447, 0.9241], ["O", 0.8869, 0.6705, 0.5423], ["O", 0.6848, 0.2921, 0.6154], ["O", 0.153, 0.92, 0.5188], ["Lu", 0.4504, 0.1067, 0.5744], ["Lu", 0.3417, 0.9487, 0.6462], ["O", 0.5013, 0.5717, 0.9261], ["Lu", 0.8896, 0.4387, 0.9106], ["O", 0.1155, 0.2838, 0.6645], ["Al", 0.0467, 0.6215, 0.9326], ["Al", 0.8543, 0.2753, 0.7578], ["Al", 0.8968, 0.1727, 0.9122], ["Lu", 0.9634, 0.9322, 0.9171], ["Al", 0.4561, 0.747, 0.7047], ["Al", 0.672, 0.8809, 0.7051], ["O", 0.5937, 0.7054, 0.5844], ["O", 0.2629, 0.749, 0.8841], ["O", 0.6383, 0.8437, 0.9569], ["O", 0.8692, 0.2887, 0.6485], ["Al", 0.1252, 0.7735, 0.8768], ["O", 0.6406, 0.9629, 0.8842], ["O", 0.7265, 0.2387, 0.7381], ["O", 0.173, 0.8685, 0.66], ["Al", 0.2677, 0.0184, 0.5214], ["Lu", 0.2995, 0.2155, 0.772], ["O", 0.7667, 0.2375, 0.9034], ["O", 0.6986, 0.0886, 0.6522], ["O", 0.3233, 0.4914, 0.8991], ["Lu", 0.1579, 0.9664, 0.8084], ["Al", 0.0853, 0.653, 0.7919], ["O", 0.3712, 0.1266, 0.5136], ["O", 0.2355, 0.4882, 0.7155], ["O", 0.7976, 0.6845, 0.6262], ["O", 0.5898, 0.8405, 0.8047], ["O", 0.4462, 0.1123, 0.7424], ["O", 0.8616, 0.383, 0.4819], ["O", 0.8067, 0.0493, 0.9352], ["O", 0.1505, 0.3112, 0.7777], ["O", 0.0436, 0.7519, 0.6091], ["O", 0.9942, 0.2882, 0.5477], ["Al", 0.7797, 0.1889, 0.6271], ["Lu", 0.1782, 0.8565, 0.5792], ["Al", 0.1035, 0.9945, 0.6539], ["O", 0.7127, 0.455, 0.9065], ["Al", 0.6437, 0.5756, 0.9212], ["Al", 0.6286, 0.9609, 0.83], ["O", 0.8997, 0.8573, 0.9759], ["O", 0.0456, 0.706, 0.8406], ["O", 0.5048, 0.5251, 0.7466], ["O", 0.739, 0.606, 0.804], ["O", 0.5117, 0.043, 0.8169], ["O", 0.3315, 0.8033, 0.6089], ["O", 0.7401, 0.8672, 0.5124], ["Al", 0.0365, 0.1021, 0.7312], ["O", 0.2139, 0.6378, 0.6477], ["O", 0.6711, 0.7017, 0.8938], ["Lu", 0.7475, 0.7619, 0.5636], ["O", 0.028, 0.4992, 0.5142], ["Al", 0.4698, 0.1317, 0.8565], ["Lu", 0.0054, 0.1097, 0.563], ["Al", 0.2172, 0.1959, 0.6852], ["O", 0.4498, 0.6571, 0.6636], ["Lu", 0.867, 0.7265, 0.8321], ["O", 0.9218, 0.0338, 0.5166], ["O", 0.4233, 0.3586, 0.9672], ["O", 0.1106, 0.4763, 0.5893], ["O", 0.9849, 0.4546, 0.6846], ["O", 0.3294, 0.4355, 0.7857], ["Al", 0.9815, 0.3095, 0.6797], ["O", 0.8788, 0.388, 0.9762], ["O", 0.369, 0.0651, 0.8837], ["O", 0.8615, 0.8232, 0.8888], ["O", 0.1827, 0.3153, 0.8686], ["O", 0.8126, 0.8496, 0.7034], ["O", 0.1895, 0.138, 0.9128], ["Al", 0.6598, 0.3287, 0.881], ["O", 0.5488, 0.3294, 0.6868], ["O", 0.5985, 0.7525, 0.7199], ["Lu", 0.8001, 0.7408, 0.9435], ["O", 0.0861, 0.5219, 0.8974], ["O", 0.0051, 0.005, 0.6922], ["Lu", 0.3488, 0.4103, 0.5743], ["O", 0.064, 0.7651, 0.9256], ["Al", 0.2593, 0.1758, 0.8674], ["O", 0.6741, 0.3809, 0.8287], ["O", 0.9044, 0.6043, 0.9331], ["O", 0.6714, 0.6273, 0.4951], ["O", 0.9423, 0.0707, 0.877], ["O", 0.6271, 0.8643, 0.6533], ["O", 0.2984, 0.0027, 0.5757], ["O", 0.6134, 0.1171, 0.9624], ["O", 0.1283, 0.916, 0.8696], ["O", 0.3917, 0.581, 0.5859], ["Lu", 0.3968, 0.4178, 0.6944], ["O", 0.2264, 0.3536, 0.5304], ["Lu", 0.1576, 0.466, 0.6555], ["O", 0.1848, 0.7121, 0.5363], ["O", 0.0766, 0.5084, 0.7848], ["O", 0.6178, 0.9971, 0.7298], ["O", 0.7398, 0.242, 0.5252], ["O", 0.6051, 0.0236, 0.5757], ["O", 0.4635, 0.2806, 0.5729], ["O", 0.9451, 0.6762, 0.7697], ["Lu", 0.7716, 0.4393, 0.6306], ["Lu", 0.5459, 0.1521, 0.6845], ["Lu", 0.0324, 0.346, 0.8272], ["Lu", 0.3257, 0.9094, 0.9056], ["Al", 0.3771, 0.5723, 0.7769], ["Lu", 0.6199, 0.3447, 0.561], ["O", 0.1515, 0.1181, 0.5061], ["Lu", 0.5923, 0.6772, 0.7834], ["O", 0.3567, 0.9205, 0.4934], ["O", 0.5301, 0.3018, 0.7736], ["O", 0.4541, 0.0806, 0.6395], ["O", 0.3668, 0.8887, 0.9699], ["Al", 0.4418, 0.4377, 0.9243], ["O", 0.7371, 0.5263, 0.6895], ["O", 0.4661, 0.811, 0.8946], ["Lu", 0.748, 0.0355, 0.5346], ["O", 0.8453, 0.1295, 0.5854], ["O", 0.9979, 0.7219, 0.6889], ["O", 0.1764, 0.1275, 0.7313], ["O", 0.2148, 0.1187, 0.8201], ["Lu", 0.8215, 0.5448, 0.5091], ["O", 0.3923, 0.7082, 0.7512], ["Al", 0.195, 0.431, 0.9005], ["O", 0.219, 0.0802, 0.6538], ["Al", 0.6043, 0.8316, 0.9041], ["Al", 0.0923, 0.3949, 0.545], ["O", 0.5914, 0.1823, 0.877], ["O", 0.3159, 0.4119, 0.6368], ["O", 0.4652, 0.5927, 0.8218], ["O", 0.5205, 0.4826, 0.5332], ["O", 0.7874, 0.9064, 0.5979], ["Al", 0.6694, 0.9723, 0.6205], ["O", 0.911, 0.228, 0.8035], ["O", 0.1056, 0.6101, 0.9818], ["O", 0.869, 0.8724, 0.8003], ["Lu", 0.8952, 0.5627, 0.7221], ["Lu", 0.4587, 0.9488, 0.7606], ["Al", 0.5328, 0.5804, 0.5742], ["O", 0.8273, 0.4226, 0.762], ["O", 0.5204, 0.3769, 0.8864], ["Lu", 0.8881, 0.0499, 0.8178], ["Al", 0.1919, 0.4422, 0.764], ["O", 0.9574, 0.2258, 0.7233], ["O", 0.9832, 0.29, 0.8936], ["O", 0.3252, 0.2682, 0.7065], ["Lu", 0.9577, 0.8451, 0.7438], ["O", 0.8002, 0.4332, 0.5606], ["Lu", 0.4758, 0.3918, 0.8228], ["Al", 0.3449, 0.6692, 0.6249], ["O", 0.6155, 0.5043, 0.6095], ["O", 0.312, 0.893, 0.7928], ["Al", 0.1139, 0.7372, 0.6572]]}, "structure_after_r2scan": {"lattice_angstrom": [[12.219, 0.0, 0.0], [0.0, 12.219, 0.0], [0.0, 0.0, 32.583]], "sites_fractional": [["In", 0.0407, 0.0031, 0.4742], ["In", 0.2571, 0.2386, 0.4825], ["In", 0.9948, 0.4591, 0.4523], ["In", 0.2468, 0.7875, 0.4835], ["In", 0.481, 0.0228, 0.4672], ["In", 0.7236, 0.2221, 0.4606], ["In", 0.5321, 0.5358, 0.4715], ["In", 0.7251, 0.7699, 0.4619], ["As", 0.1457, 0.3508, 0.4195], ["As", 0.3649, 0.1429, 0.4178], ["As", 0.129, 0.8695, 0.4209], ["As", 0.3699, 0.6374, 0.4325], ["As", 0.6177, 0.3797, 0.4231], ["As", 0.8833, 0.116, 0.4233], ["As", 0.6029, 0.8873, 0.4163], ["As", 0.8755, 0.6299, 0.4234], ["In", 0.9954, 0.2432, 0.3743], ["In", 0.2505, 0.0012, 0.3749], ["In", 0.0004, 0.7507, 0.3744], ["In", 0.2568, 0.5042, 0.3782], ["In", 0.5001, 0.2541, 0.3734], ["In", 0.7525, 0.001, 0.3755], ["In", 0.4918, 0.7433, 0.3755], ["In", 0.7504, 0.5007, 0.3758], ["As", 0.125, 0.125, 0.3281], ["As", 0.375, 0.375, 0.3281], ["As", 0.125, 0.625, 0.3281], ["As", 0.375, 0.875, 0.3281], ["As", 0.625, 0.125, 0.3281], ["As", 0.875, 0.375, 0.3281], ["As", 0.625, 0.625, 0.3281], ["As", 0.875, 0.875, 0.3281], ["In", 0.0, 0.0, 0.2813], ["In", 0.25, 0.25, 0.2813], ["In", 0.0, 0.5, 0.2813], ["In", 0.25, 0.75, 0.2813], ["In", 0.5, 0.0, 0.2813], ["In", 0.75, 0.25, 0.2813], ["In", 0.5, 0.5, 0.2813], ["In", 0.75, 0.75, 0.2813], ["As", 0.125, 0.375, 0.2344], ["As", 0.375, 0.125, 0.2344], ["As", 0.125, 0.875, 0.2344], ["As", 0.375, 0.625, 0.2344], ["As", 0.625, 0.375, 0.2344], ["As", 0.875, 0.125, 0.2344], ["As", 0.625, 0.875, 0.2344], ["As", 0.875, 0.625, 0.2344], ["In", 0.0, 0.25, 0.1875], ["In", 0.25, 0.0, 0.1875], ["In", 0.0, 0.75, 0.1875], ["In", 0.25, 0.5, 0.1875], ["In", 0.5, 0.25, 0.1875], ["In", 0.75, 0.0, 0.1875], ["In", 0.5, 0.75, 0.1875], ["In", 0.75, 0.5, 0.1875], ["As", 0.125, 0.125, 0.1406], ["As", 0.375, 0.375, 0.1406], ["As", 0.125, 0.625, 0.1406], ["As", 0.375, 0.875, 0.1406], ["As", 0.625, 0.125, 0.1406], ["As", 0.875, 0.375, 0.1406], ["As", 0.625, 0.625, 0.1406], ["As", 0.875, 0.875, 0.1406], ["In", 0.9938, 0.0062, 0.0939], ["In", 0.2524, 0.2479, 0.0949], ["In", 0.0011, 0.5001, 0.0956], ["In", 0.2618, 0.7377, 0.0914], ["In", 0.5004, 0.0022, 0.0954], ["In", 0.7482, 0.2492, 0.0943], ["In", 0.4981, 0.5019, 0.0887], ["In", 0.7493, 0.7503, 0.0944], ["As", 0.1123, 0.3595, 0.0512], ["As", 0.3915, 0.1398, 0.0461], ["As", 0.1337, 0.8817, 0.0506], ["As", 0.3743, 0.6197, 0.0339], ["As", 0.6296, 0.3703, 0.0448], ["As", 0.8533, 0.1107, 0.0469], ["As", 0.6263, 0.8823, 0.0491], ["As", 0.8847, 0.6325, 0.0503], ["In", 0.9586, 0.2609, 0.0072], ["In", 0.2855, 0.9852, 0.012], ["In", 0.0191, 0.7536, 0.005], ["In", 0.2147, 0.4767, 0.9976], ["In", 0.5239, 0.2397, 0.9915], ["In", 0.733, 0.9929, 0.9898], ["In", 0.5006, 0.7859, 0.9941], ["In", 0.7725, 0.4934, 0.0058], ["O", 0.1297, 0.7919, 0.767], ["O", 0.4063, 0.8768, 0.7022], ["O", 0.2471, 0.638, 0.7967], ["O", 0.6303, 0.0893, 0.4858], ["Lu", 0.6144, 0.147, 0.7734], ["O", 0.0528, 0.9815, 0.6052], ["Lu", 0.8926, 0.8219, 0.6435], ["Al", 0.8605, 0.3186, 0.5329], ["O", 0.8982, 0.4611, 0.8448], ["O", 0.7229, 0.0575, 0.8125], ["Al", 0.2706, 0.7663, 0.7737], ["Al", 0.7843, 0.4682, 0.8137], ["O", 0.1671, 0.3621, 0.9491], ["Lu", 0.6386, 0.4006, 0.7343], ["Lu", 0.6411, 0.666, 0.6505], ["Lu", 0.0495, 0.6298, 0.5603], ["O", 0.6949, 0.6108, 0.9706], ["O", 0.3854, 0.2375, 0.8384], ["Lu", 0.3996, 0.6489, 0.8797], ["O", 0.9986, 0.1717, 0.9549], ["O", 0.0177, 0.0146, 0.7738], ["Al", 0.6803, 0.1064, 0.9119], ["Al", 0.1044, 0.2418, 0.9243], ["O", 0.8861, 0.6713, 0.5411], ["O", 0.6851, 0.2908, 0.6161], ["O", 0.1533, 0.9194, 0.5189], ["Lu", 0.4503, 0.1062, 0.5747], ["Lu", 0.3426, 0.9469, 0.6469], ["O", 0.5013, 0.5714, 0.9272], ["Lu", 0.8906, 0.4367, 0.9107], ["O", 0.1164, 0.2831, 0.6644], ["Al", 0.0476, 0.6181, 0.9332], ["Al", 0.8557, 0.276, 0.7579], ["Al", 0.898, 0.1726, 0.9123], ["Lu", 0.9643, 0.9327, 0.917], ["Al", 0.4576, 0.7449, 0.7052], ["Al", 0.6734, 0.8797, 0.7054], ["O", 0.5953, 0.705, 0.5844], ["O", 0.2627, 0.7476, 0.8851], ["O", 0.6402, 0.8436, 0.9568], ["O", 0.8697, 0.2866, 0.6493], ["Al", 0.1253, 0.7721, 0.878], ["O", 0.6419, 0.9622, 0.8844], ["O", 0.7282, 0.2394, 0.7384], ["O", 0.1737, 0.8674, 0.6607], ["Al", 0.2678, 0.0183, 0.5213], ["Lu", 0.3031, 0.2148, 0.7721], ["O", 0.7684, 0.2383, 0.9039], ["O", 0.6969, 0.088, 0.6525], ["O", 0.3231, 0.4908, 0.9006], ["Lu", 0.16, 0.9646, 0.8097], ["Al", 0.0867, 0.6519, 0.7928], ["O", 0.3719, 0.126, 0.5133], ["O", 0.2359, 0.4861, 0.7158], ["O", 0.8, 0.688, 0.6259], ["O", 0.5914, 0.8394, 0.8053], ["O", 0.4476, 0.1104, 0.7423], ["O", 0.8602, 0.3796, 0.4824], ["O", 0.8084, 0.0486, 0.9348], ["O", 0.1531, 0.3107, 0.7782], ["O", 0.0454, 0.7503, 0.6095], ["O", 0.9953, 0.2862, 0.5479], ["Al", 0.7795, 0.1875, 0.6279], ["Lu", 0.179, 0.8563, 0.5796], ["Al", 0.1044, 0.9934, 0.6548], ["O", 0.7133, 0.4545, 0.908], ["Al", 0.6432, 0.5753, 0.9218], ["Al", 0.6303, 0.9602, 0.8304], ["O", 0.8991, 0.8588, 0.9761], ["O", 0.0464, 0.7052, 0.8414], ["O", 0.5071, 0.5252, 0.7476], ["O", 0.7406, 0.6058, 0.8043], ["O", 0.5134, 0.0421, 0.8173], ["O", 0.3316, 0.8023, 0.6093], ["O", 0.7404, 0.8673, 0.5122], ["Al", 0.0391, 0.1019, 0.7319], ["O", 0.2154, 0.6366, 0.6483], ["O", 0.6711, 0.7008, 0.8943], ["Lu", 0.7488, 0.763, 0.5642], ["O", 0.0271, 0.4975, 0.5143], ["Al", 0.4721, 0.131, 0.8569], ["Lu", 0.0053, 0.1078, 0.5641], ["Al", 0.2187, 0.1955, 0.6851], ["O", 0.4515, 0.6555, 0.6638], ["Lu", 0.8679, 0.7272, 0.832], ["O", 0.9223, 0.0336, 0.5169], ["O", 0.4241, 0.3587, 0.9683], ["O", 0.1069, 0.477, 0.5897], ["O", 0.984, 0.4536, 0.684], ["O", 0.3307, 0.4351, 0.7864], ["Al", 0.9824, 0.3081, 0.6801], ["O", 0.8792, 0.3861, 0.9764], ["O", 0.3718, 0.0644, 0.8842], ["O", 0.8631, 0.8216, 0.889], ["O", 0.1845, 0.3127, 0.8693], ["O", 0.814, 0.8481, 0.7035], ["O", 0.192, 0.1354, 0.9133], ["Al", 0.6609, 0.329, 0.8815], ["O", 0.5501, 0.3319, 0.6871], ["O", 0.5998, 0.7513, 0.7204], ["Lu", 0.8015, 0.7397, 0.9436], ["O", 0.086, 0.5183, 0.8982], ["O", 0.0063, 0.0043, 0.6932], ["Lu", 0.3503, 0.4104, 0.5741], ["O", 0.0642, 0.7625, 0.9269], ["Al", 0.2618, 0.174, 0.8679], ["O", 0.6756, 0.3824, 0.8294], ["O", 0.9054, 0.6018, 0.9345], ["O", 0.6708, 0.6252, 0.494], ["O", 0.9443, 0.0713, 0.877], ["O", 0.6277, 0.8635, 0.6537], ["O", 0.2987, 0.002, 0.5754], ["O", 0.6147, 0.1154, 0.9622], ["O", 0.128, 0.9149, 0.8713], ["O", 0.393, 0.5808, 0.5864], ["Lu", 0.3969, 0.4182, 0.6933], ["O", 0.2256, 0.3532, 0.5311], ["Lu", 0.1567, 0.4654, 0.6554], ["O", 0.1841, 0.7114, 0.5364], ["O", 0.0785, 0.5072, 0.7861], ["O", 0.6202, 0.9951, 0.7306], ["O", 0.739, 0.2411, 0.5259], ["O", 0.605, 0.023, 0.5758], ["O", 0.4641, 0.2803, 0.5726], ["O", 0.9469, 0.6758, 0.7704], ["Lu", 0.7734, 0.4372, 0.6317], ["Lu", 0.5423, 0.1543, 0.6846], ["Lu", 0.0349, 0.3465, 0.8272], ["Lu", 0.325, 0.9091, 0.9056], ["Al", 0.3788, 0.5715, 0.7776], ["Lu", 0.6205, 0.3451, 0.562], ["O", 0.1528, 0.1174, 0.5053], ["Lu", 0.5935, 0.6756, 0.7842], ["O", 0.3549, 0.9212, 0.4919], ["O", 0.5314, 0.3001, 0.7741], ["O", 0.4534, 0.0805, 0.6394], ["O", 0.3664, 0.8899, 0.9701], ["Al", 0.4425, 0.4374, 0.9252], ["O", 0.7377, 0.5292, 0.6894], ["O", 0.4663, 0.8099, 0.896], ["Lu", 0.7474, 0.0358, 0.5346], ["O", 0.8454, 0.131, 0.5856], ["O", 0.999, 0.7202, 0.6894], ["O", 0.1784, 0.1283, 0.7314], ["O", 0.2184, 0.1167, 0.8204], ["Lu", 0.8197, 0.5423, 0.5101], ["O", 0.3921, 0.7062, 0.7513], ["Al", 0.1957, 0.4284, 0.9012], ["O", 0.2196, 0.0792, 0.6539], ["Al", 0.605, 0.8311, 0.9042], ["Al", 0.0914, 0.3945, 0.5456], ["O", 0.5935, 0.1824, 0.8772], ["O", 0.3146, 0.4106, 0.6362], ["O", 0.4667, 0.5924, 0.8226], ["O", 0.5209, 0.4828, 0.5334], ["O", 0.7875, 0.9084, 0.5981], ["Al", 0.6687, 0.9718, 0.6208], ["O", 0.912, 0.2287, 0.8037], ["O", 0.1071, 0.6073, 0.9823], ["O", 0.8716, 0.8733, 0.8006], ["Lu", 0.8968, 0.5652, 0.7216], ["Lu", 0.46, 0.9474, 0.7611], ["Al", 0.5338, 0.5806, 0.5747], ["O", 0.8283, 0.4231, 0.762], ["O", 0.5214, 0.3767, 0.8874], ["Lu", 0.8896, 0.0506, 0.8178], ["Al", 0.1935, 0.4418, 0.7647], ["O", 0.9591, 0.2251, 0.7238], ["O", 0.9853, 0.2889, 0.8939], ["O", 0.3286, 0.2666, 0.7057], ["Lu", 0.9595, 0.8462, 0.744], ["O", 0.803, 0.4314, 0.5616], ["Lu", 0.478, 0.3908, 0.8233], ["Al", 0.3459, 0.6686, 0.6254], ["O", 0.6175, 0.5032, 0.609], ["O", 0.3136, 0.8908, 0.7936], ["Al", 0.1151, 0.7358, 0.6579]]}, "definitions": "The barrier for holes is the channel's valence edge less the insulator's, and that for electrons is the insulator's conduction edge less the channel's. By our own rule, the glass's valence edge passes over one filled level for every 20 anions, which in oxides usually puts it 0.2 to 0.7 eV under the highest, and with nitrogen can put it further. Its conduction edge passes over up to as many empty levels that are spread over fewer than ten atoms.", "run_times": ["r²SCAN and HSE06 on the channel's crystal in our DFT code (8 atoms): 52 s on 16 vCPUs (AMD EPYC).", "melt, quench and vibrations of the glass with PET-MAD, 6 runs (110 atoms): 2,992 to 3,443 s each on 4 vCPUs (AMD EPYC).", "r²SCAN relaxation of the glass in our DFT code, 6 runs (110 atoms): 153 to 963 s each on 16 vCPUs (AMD EPYC, Intel Xeon).", "levels of the glass in our DFT code, once with HSE06 and twice with dielectric-dependent PBE0, 6 runs (110 atoms): 305 to 1,086 s each on 16 vCPUs (AMD EPYC, Intel Xeon).", "melt and quench of the insulator on the channel with PET-MAD, 10 runs (265 atoms): 552 to 3,161 s each on 16 vCPUs (AMD EPYC, Intel Xeon).", "r²SCAN relaxation of the stack in our DFT code, 10 runs (265 atoms): 304 to 1,078 s each on 16 vCPUs (AMD EPYC, Intel Xeon)."]}